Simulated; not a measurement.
{"formula": "Gd3Sn7", "space_group": "Cmmm", "property": "Mössbauer parameters", "of": {"nucleus": "155Gd"}, "method": {"name": "r²SCAN", "program": "dft", "known_error": "In our tests its isomer shifts missed 17 measured ones by 0.02 mm/s on average, of a range of 0.7."}, "notes": ["The parameters are for atoms at rest. Velocities are for the γ ray of 86.5 keV. The coupling is eQVzz, for the ground level's tabulated quadrupole moment Q of +1270 mb (Stone, IAEA, INDC(NDS)-0833, 2021). A site's number counts its element's sites in the structure's order.", "The isomer shift is against a source in SmPd₃, from the density at the nucleus by a straight line that is fitted to the measured shifts of 17 sites. Thirteen of those sites are in closely related silicides, and none is in an oxide. In our tests on three metals, Vzz was 0.4 to 1.6 times the measured one.", "Spin–orbit coupling is left out, which can move the gradients at and beside Gd and Sn. In our tests it moved some heavy elements' by next to nothing, and Bi's in Bi₂Se₃ by over half.", "The gradients are those of the magnetic state, whose order, uneven filling of the orbitals or slight distortion can give a site a gradient or an asymmetry that the structure's symmetry forbids.", "A range runs over a site's atoms, which the magnetic state makes differ.", "The remaining notes are on the crystal's structure and ground state.", "r²SCAN can choose the wrong magnetic order in a metal."], "structure": {"cell": {"a": 4.4, "b": 26.92, "c": 4.454}, "sites": [["Gd", "2a", 0, 0, 0], ["Gd", "4j", 0, 0.3128, 0.5], ["Sn", "2c", 0.5, 0, 0.5], ["Sn", "4i", 0, 0.2133, 0], ["Sn", "4i", 0, 0.4039, 0], ["Sn", "4j", 0, 0.0948, 0.5]], "relaxed_in": "r²SCAN", "starting_structure": "a measured one from the Crystallography Open Database"}, "values": {"sites": {"Gd1": {"isomer_shift_mm_per_s": 0.6, "quadrupole_coupling_mm_per_s": -0.62, "Vzz_1e21_V_per_m2": -1.4, "asymmetry": 0.74, "Vzz_axis": "along b"}, "Gd2": {"isomer_shift_mm_per_s": 0.6, "quadrupole_coupling_mm_per_s": -1.03, "Vzz_1e21_V_per_m2": -2.35, "asymmetry": {"from": 0.36, "to": 0.39}, "Vzz_axis": "along a"}}, "mean_isomer_shift_mm_per_s": 0.6}, "ground_state": {"method": "r²SCAN", "program": "dft", "energy_above_hull_meV_per_atom": 7, "magnetic_order": "antiferromagnetic"}, "notes_on_the_results": {"notes": ["No hyperfine field is given, since in our tests at Eu and Gd its contact part was 3 to 8 times the whole measured field."]}, "run_times": {"this_property": ["r²SCAN single point with electric field gradients, 2 runs (20 atoms, spin-polarised): 2.6 min (180 k-points) and 6.9 min (336 k-points) on 16 vCPUs (AMD EPYC)."]}}